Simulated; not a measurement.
{"formula": "BaCaRh4", "space_group": "F-43m", "property": "Bader charges", "method": {"name": "r²SCAN, with Bader's analysis of the density", "program": "our DFT code", "known_error": "In our tests on over 100 crystals, our DFT code's and VASP's mean charges of an element differed by 0.01 e in the median, and by about 0.3 e at most, in perchlorates, where our DFT code's match a calculation with all the electrons."}, "notes": ["A Bader charge is not an oxidation state: in a salt it's usually smaller, and in an alloy it also counts how the atoms share the space.", "Our own script averages the atoms' charges, and gives any maximum of the density on a bond between two like atoms of a non-metal or metalloid to those atoms.", "Electrons between the atoms, as in an electride, count as an atom's unless the density has a maximum there."], "caution": "The crystal's structure or ground state is in some doubt; see the notes after the results.", "values": {"mean_charges_e": {"Ba": 1.07, "Ca": 1.36, "Rh": -0.61}, "mean_basin_volumes_Å3": {"Ba": 21.6, "Ca": 12.9, "Rh": 19.8}}, "structure": {"cell": {"a": 7.692}, "sites": [["Ba", "4a", 0, 0, 0], ["Ca", "4c", 0.25, 0.25, 0.25], ["Rh", "16e", 0.6245, 0.6245, 0.6245]], "relaxed_in": "r²SCAN", "starting_structure": "a calculated one from the Alexandria database"}, "ground_state": {"method": "r²SCAN", "program": "our DFT code", "energy_above_hull_meV_per_atom": 78, "magnetic_order": "ferromagnetic"}, "notes_on_the_results": {"notes": ["The remaining notes are on the crystal's structure and ground state.", "DFT often gives a metal weak moments that the real one lacks, so this one's may not be real."]}, "run_times": {"this_property": ["Our DFT code, r²SCAN single point with Bader charges (6 atoms, 9×9×9 k-mesh, spin-polarised): 32 s on 4 vCPUs (AMD EPYC)."]}}